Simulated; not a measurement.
{"formula": "CuCoGaO4", "space_group": "Imma", "property": "band gap and magnetic moments under pressure", "method": {"name": "r²SCAN+U (U = 2.3 eV on Co), from cells of slightly less and more volume with the shape and atoms relaxed, at 0 K", "program": "dft", "known_error": "In our tests of r²SCAN on nine mostly stiff crystals without moments, the gap's dE/d ln V was on average 1.0 eV from the measured one and its dE/dP 7 meV per GPa, though a soft crystal's error per GPa can be many times that, and those tests say nothing of a magnet's slopes."}, "notes": ["The remaining notes are on the crystal's structure and ground state.", "r²SCAN binds monovalent Cu in oxides too weakly against divalent Cu and the metal, by about 0.1 eV for each Cu atom in our test against measurement. So it makes Cu₂O unstable against CuO and Cu, though the real one is stable.", "r²SCAN+U can choose the wrong magnetic order, or give one to a crystal that really has none."], "caution": "Some of these results are doubtful; see the notes after them.", "structure": {"cell": {"a": 5.872, "b": 5.873, "c": 8.314}, "sites": [["Cu", "4c", 0.25, 0.25, 0.25], ["Co", "4e", 0, 0.25, 0.6246], ["Ga", "4a", 0, 0, 0], ["O", "8h", 0, 0.0199, 0.2381], ["O", "8i", 0.2257, 0.25, 0.0102]], "relaxed_in": "r²SCAN+U (U = 2.3 eV on Co)", "starting_structure": "a calculated one from the Alexandria database"}, "values": {"gap_slope_with_pressure_meV_per_GPa": -4.9, "gap_slope_with_log_volume_eV": 0.93, "least_direct_gap_slope_with_log_volume_eV": 0.55, "log_moment_slope_with_log_volume": 0.24, "hydrostatic_bulk_modulus_GPa": 191}, "ground_state": {"method": "r²SCAN+U", "program": "dft", "energy_above_hull_meV_per_atom": 27, "band_gap_eV": 0.47, "magnetic_order": "antiferromagnetic"}, "notes_on_the_results": {"notes": ["With 2% less and more volume (steps of 0.02 in ln V), and the shape and atoms relaxed, in the same magnetic order, the pressure changes by +3.99 and −3.65 GPa, which is a bulk modulus of 191 GPa. Each 1% of volume changes a by 0.35%, b by 0.33% and c by 0.32%.", "The r²SCAN+U gap changes by −18 meV when squeezed and by +19 meV when stretched, so dE/d ln V is 0.93 eV and dE/dP is −4.9 meV per GPa.", "The least direct gap changes by −12 meV when squeezed and by +10 meV when stretched, so its dE/d ln V is 0.55 eV and its dE/dP is −2.9 meV per GPa.", "The integral of the spin density's size, which is 0.67 μB per atom, changes by −0.48% when squeezed and by +0.46% when stretched, so d ln m/d ln V is 0.24.", "A slope of under 1 eV in the volume is within the method's error, so even its sign is unsure.", "The remaining notes are on the crystal's structure and ground state.", "One compound that might be among its lowest competing phases, Cu₅Co₁₉O₃₂ (structure by analogy, space group R3m, with 56 atoms in its primitive cell), went uncalculated, so the energy above the hull may be too low.", "The crystal has moments on Cu, which has no U, and in our tests on such compounds the gap in r²SCAN+U was typically a third of HSE06's."]}, "run_times": {"this_property": ["r²SCAN+U relaxation in a fixed cell, 8 runs (28 atoms, 150 k-points, spin-polarised): from 22 s (1 step) to 73 s (4 steps) on 16 vCPUs, summing to 4.7 min.", "r²SCAN+U single point with band energies, 3 runs (28 atoms, 150 k-points, bands at 49 k-points, spin-polarised): 27 to 36 s each on 16 vCPUs (AMD EPYC), summing to 93 s.", "Together these used 99 vCPU-minutes."]}}